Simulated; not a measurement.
{"formula": "Hf3ZrO8", "space_group": "P1", "property": "orbital make-up of the electronic states", "method": {"name": "r²SCAN, with Löwdin's projections of the states", "program": "our DFT code", "known_error": "In our tests on 61 crystals, our DFT code and VASP agreed within 0.05 eV on a centre and 1 point on a share nine times in ten, but another choice of orbitals often changes a share by 10 to 60% of itself, and typically moves a centre by 0.1 eV, or by 0.3 for an early metal's d and 0.7 for a metal's p."}, "notes": ["Our DFT code projects the states on free atoms' orbitals, made orthogonal by Löwdin's method, and our own script averages over energy, so counts and shares are approximate.", "A shell's centre is the mean energy of the middle 80% of its filled states, over all its element's atoms, and its marks are the means around their 10% and 90% points. Its count includes its share of the bonds, so a formally empty shell has one too.", "What a shell has below the lowest energy that is counted, as in the 2s bands of N, O and F, is left out, so its count can be short.", "Energies are from the valence-band top, and states are counted down to −12 eV. A shell may have gaps between its marks, so its centre is a mean and needn't be a level. Weight in a distant band can pull a mark far out, and the centre too.", "The shares of the highest filled and the lowest empty state are means over any states that are degenerate with them. Those within 0.3 eV can differ, since a flatter band nearby can outweigh that state.", "The rest of the states lies in shells that aren't named, such as most elements' outer s, or in no orbital, as between the atoms. Most metals' empty p shells aren't projected on, so their neighbours' counts and shares take in part of that weight.", "These states are calculated without spin–orbit coupling, which would split Hf 5d.", "The remaining notes are on the crystal's structure and ground state.", "The gap in r²SCAN is typically 20 to 30% too narrow, by our tests."], "values": {"filled_shells": {"Hf 5d": {"electrons_per_atom": 1.6, "centre_eV": -3.42, "lower_mark_eV": -4.8, "upper_mark_eV": -1.4}, "Zr 4d": {"electrons_per_atom": 1.7, "centre_eV": -3.37, "lower_mark_eV": -4.8, "upper_mark_eV": -1.3}, "O 2p": {"electrons_per_atom": 4.9, "centre_eV": -2.38, "lower_mark_eV": -4.5, "upper_mark_eV": -0.6}}, "shares_within_0.3_eV_of_the_valence_band_top_percent": {"O 2p": 96, "Hf 5d": 2, "Zr 4d": 1, "the rest": 2}, "shares_within_0.3_eV_of_the_conduction_band_bottom_percent": {"Zr 4d": 50, "Hf 5d": 38, "O 2p": 9, "the rest": 4}, "shares_of_the_highest_filled_state_percent": {"O 2p": 98, "the rest": 1}, "shares_of_the_lowest_empty_state_percent": {"Zr 4d": 54, "Hf 5d": 33, "O 2p": 7, "the rest": 5}}, "structure": {"cell": {"a": 5.041, "b": 5.069, "c": 5.256, "alpha": 90.09, "beta": 90.01, "gamma": 90.15}, "sites": [["Hf", "1a", 0, 0, 0], ["Hf", "1a", 0, 0.5007, 0.4353], ["Hf", "1a", 0.5346, 0.5004, 0.9356], ["Zr", "1a", 0.5329, 0.0008, 0.4989], ["O", "1a", 0.1954, 0.1417, 0.3358], ["O", "1a", 0.2008, 0.6429, 0.1035], ["O", "1a", 0.3369, 0.1406, 0.8374], ["O", "1a", 0.3373, 0.6371, 0.6027], ["O", "1a", 0.7301, 0.2514, 0.1981], ["O", "1a", 0.7312, 0.7498, 0.2353], ["O", "1a", 0.8069, 0.2504, 0.7001], ["O", "1a", 0.8076, 0.7491, 0.7367]], "relaxed_in": "r²SCAN", "starting_structure": "an ordered model of a disordered alloy, made by putting other elements into a structure from the Materials Project or the Crystallography Open Database and relaxing it with the learned potential PET-OMat"}, "ground_state": {"method": "r²SCAN", "program": "our DFT code", "energy_above_hull_meV_per_atom": 20, "magnetic_order": "none"}, "run_times": {"this_property": ["Our DFT code, r²SCAN single point with density of states (12 atoms, 5×5×5 k-mesh, 11×11×11 k-mesh for the density of states): 51 s on 16 vCPUs (AMD EPYC)."]}}